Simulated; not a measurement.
{"formula": "ScPtSn", "space_group": "P-62m", "property": "electron–phonon coupling and superconductivity", "method": {"name": "An attempt at harmonic phonons and their coupling to the electrons by linear response in PBEsol, with spin–orbit coupling", "program": "dft", "known_error": "In our tests on 11 heavy superconductors it gave 0.4 to 3.4 times the measured transition temperatures, and typically 0.8 times."}, "notes": ["The second relaxation has no spin–orbit coupling.", "It's in PBEsol since we don't run r²SCAN's linear response with spin–orbit coupling.", "The remaining notes are on the crystal's structure and ground state.", "A real form can lie above another if it is made at high pressure or temperature. DFT can also misrank two forms, as r²SCAN puts rutile above anatase, and hcp Co above bcc."], "values": {"electron_phonon_coupling_lambda": null, "superconducting_temperature_K": null}, "structure": {"cell": {"a": 7.383, "c": 3.723}, "sites": [["Sc", "3f", 0.3954, 0, 0], ["Pt", "1a", 0, 0, 0], ["Pt", "2d", "1/3", "2/3", 0.5], ["Sn", "3g", 0.7296, 0, 0.5]], "relaxed_in": "r²SCAN", "starting_structure": "a calculated one from the Materials Project"}, "ground_state": {"method": "r²SCAN", "program": "dft", "energy_above_hull_meV_per_atom": 36, "magnetic_order": "none"}, "notes_on_the_results": {"notes": ["No value is given. In PBEsol it has an imaginary harmonic phonon, of 8.2i meV at q = (0, 0, 0.5) in the reciprocal axes of the cell that is given. The crystal may distort, or be held by its atoms' own motion, or the functional may be wrong. In that phonon, Pt has 69% of the atoms' mean square displacement and Sc 31%. That displacement is 69% along c and 31% in the plane of a and b. Of the mean square motion between Pt and its nearest neighbours (Sn and Sc), 3% is along the bonds and the rest across them. For the linear response, the crystal was first relaxed again in PBEsol, where its volume is 2.2% smaller.", "The remaining notes are on the crystal's structure and ground state.", "The crystal lies 36 meV per atom above another structure of this formula, one from OQMD in space group F-43m."]}, "run_times": {"this_property": ["PBEsol single point, 2 runs (9 atoms): 5 s (54 k-points) and 16 s (686 k-points) on 4 vCPUs (Intel Xeon).", "PBEsol relaxation (9 atoms, 250 k-points, 5 steps): 15 s on 4 vCPUs (Intel Xeon).", "PBEsol+SOC DFPT electron–phonon coupling with its ground state, Boltzmann resistivity and Eliashberg equations, stopped early after an imaginary phonon (9 atoms, 128 k-points, 16-point q-mesh): 14 min on 60 vCPUs (Intel Xeon).", "Together these used 14 vCPU-hours."]}}